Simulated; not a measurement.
{"formula": "LiTlHgTe2", "space_group": "C2/m", "property": "refractive index and optical absorption", "method": {"name": "r²SCAN+rVV10 by independent particles, moved to HSE06's gap, without excitons, local fields, phonons or spin–orbit coupling", "program": "dft", "known_error": "In our tests on 54 crystals with direct gaps over 1.2 eV, it missed the refractive index measured below the gap by 3% on average, while Abbe numbers were about a quarter too high, and absorption near the edge was often only half the measured."}, "notes": ["If p, d or f levels of Tl, Hg and Te form a band edge, spin–orbit coupling mixes them, which can shrink the spread between polarisations.", "The onsets share the error of HSE06's gap. In our tests on 56 compounds of Tl, Pb or Bi, HSE06 without spin–orbit coupling missed the measured gap by 0.5 eV on average, and was usually too wide.", "Coordinates of k are in the reciprocal axes of the conventional cell.", "The remaining notes are on the crystal's structure and ground state.", "Without spin–orbit coupling, a narrow gap in r²SCAN+rVV10 of a compound of Sb, Te, Hg or Tl can be too wide as well as too narrow.", "With spin–orbit coupling a gap in r²SCAN+rVV10 is usually too narrow, so it needn't be nearer the real one than the gap without."], "caution": "Some of these results are doubtful; see the notes after them.", "structure": {"cell": {"a": 14.519, "b": 4.596, "c": 11.024, "beta": 126.19}, "sites": [["Li", "4i", 0.1176, 0, 0.4087], ["Tl", "4i", 0.3562, 0, 0.8303], ["Hg", "4i", 0.387, 0, 0.2351], ["Te", "4i", 0.0812, 0, 0.8832], ["Te", "4i", 0.3232, 0, 0.425]], "relaxed_in": "r²SCAN+rVV10", "starting_structure": "a calculated one from the Alexandria database"}, "values": {"refractive_index_at_long_wavelengths": 3.3, "electronic_permittivity": 10.9, "refractive_index_at_589_nm": 3.99, "refractive_index_at_589_nm_by_polarisation": {"nearly perpendicular to the bc plane": 3.46, "at 4° from c": 3.96, "along b": 4.5}, "birefringence_at_long_wavelengths": 0.656, "birefringence_at_589_nm": 1.038, "abbe_number": null, "onset_of_direct_absorption_at_1_per_μm_eV": 1.53, "onset_above_band_gap_eV": 0.16, "onset_of_direct_absorption_at_10_per_μm_eV": 1.79, "direct_absorption_at_589_nm_per_μm": 21, "efficiency_of_an_ideal_solar_cell_0.5_μm_thick_by_direct_absorption_percent": 27.8}, "ground_state": {"method": "r²SCAN+rVV10", "program": "dft", "energy_above_hull_meV_per_atom": 30, "magnetic_order": "none"}, "notes_on_the_results": {"notes": ["Every transition is moved up by 0.27 eV, which makes the least direct gap 1.48 eV, as in HSE06. The band gap in HSE06 is 1.37 eV, and without phonons nothing is absorbed between the two.", "The transition across r²SCAN+rVV10's least direct gap, at a point near k = (0.34, 0, −0.58), is allowed: its Kane energy 2|p|²/m is 1.11 eV, as a mean over polarisations. Another strong transition lies only 0.11 eV higher, and isn't counted.", "Some polarisation reaches 1 per μm at 1.49 eV, and at 1.71 eV all of them do, a spread of 0.23 eV. The first polarisation lies at 21° from c and the last at 19° from a, 86° apart.", "Up to 8 eV, the mean ε₂, smoothed by 0.1 eV, has a peak of 14 at 3.7 eV.", "Light of 589 nm lies above the direct gap, so the index there is the real part of a complex one, which we haven't tested and which can change fast with the wavelength. The mean index doesn't rise from 656 nm to 486, where it is 4.17 and 3.92, so it has no Abbe number.", "Sunlight (AM1.5G) offers 34.1 mA/cm² above the band gap of 1.37 eV, of which a film 500 nm thick on a mirror, with no reflection at its front, absorbs 28.3 by direct transitions. With only the radiative loss of a perfect absorber with that gap, a film's efficiency would be 27.8%.", "Spin–orbit coupling, which is left out, narrows the least direct gap by 0.18 eV, and may move the onsets by as much.", "The remaining notes are on the crystal's structure and ground state.", "The crystal's relaxation moved far from the starting structure."]}, "run_times": {"this_property": ["HSE06 single point with band energies (10 atoms, 60 k-points, bands at 9 k-points): 41 s on 16 vCPUs (Intel Xeon).", "r²SCAN+rVV10 single point with independent-particle optics (10 atoms, 60 k-points, 121 bands, k·p interpolation between the k-points): 2.9 min on 4 vCPUs (Intel Xeon).", "r²SCAN+rVV10 single point with independent-particle optics (10 atoms, 60 k-points, 1 k-point for the optics, 17 empty bands): 58 s on 4 vCPUs (Intel Xeon).", "Together these used 26 vCPU-minutes."]}}